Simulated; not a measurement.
{"film": "Ru", "face": "Ru(0001)", "precursor": "Ru(dmpd)2", "co_reactants": ["(CH3)3CNH2"], "abbreviations": {"dmpd": "2,4-dimethylpentadienyl, C7H11", "Hdmpd": "2,4-dimethyl-1,3-pentadiene, C7H12"}, "about": "A calculated cycle of thermal atomic layer deposition (ALD), in growth on one face of the film itself, so it says nothing of nucleation on another material. Its values are calculated, and use a measurement only where they say so. The precursor and the process may never have been tried, and volatility wasn't calculated. * marks an adsorbed species, (g) a gas and (s) a solid. Formulas show which atoms are joined, and no multiple bonds.", "caveat": "In rev-vdW-DF2's tests of this slab with Cl, CO and an adatom, a finer k-mesh than the energies' moved an energy of adsorption by up to 0.01 eV (0.5%), a wider cell (where the site was the same) by 0.01 eV (0.6%), and more held layers by 0.07 eV (3.3%), where the percentages are of those energies' mean size.", "series": ["Thermal ALD on Ru(0001) with (CH3)3CNH2, in which the metal's precursor changes", "Thermal ALD on Ru(0001) from Ru(dmpd)2, in which the co-reactant changes", "Thermal ALD from Ru(dmpd)2 and (CH3)3CNH2, in which the film or its face changes"], "conditions": "Ru(dmpd)2 at 10 Pa for 2 s, then (CH3)3CNH2 at 100 Pa for 10 s, each followed by 5 s in vacuum.", "method": {"slab": "The slab was cut from the crystal at rev-vdW-DF2's lattice (a = 2.711, c = 4.276 Å), and is 6.4 Å thick, with its lowest 50% of atoms held.", "dft": "Plane-wave PAW DFT in our DFT code. Each adsorbed fragment and each step was calculated alone on a slab about 11 to 14 Å wide. Learned potentials proposed poses and paths, and rev-vdW-DF2 gave the structures and the adsorbates' harmonic vibrations. r²SCAN+rVV10, optB88-vdW and RPBE are single points on those. optB88-vdW is close kin to rev-vdW-DF2, so their agreement shows little. RPBE has no dispersion, and can leave a molecule unbound on those structures, which acts as a false barrier to its landing, so its kinetics means little for bulky precursors.", "network": "The steps were listed by rule: the loss of each ligand, the scissions of small fragments, chosen transfers of H and of ligands, and the ways to volatile products. A step outside that list may be faster. A metal complex or silane that any of our cycles doses is taken only in the pose in which it lands, even where a step makes it on the face. Some have a form that is lower by 0.2 to about 2 eV, so such a step can be far too slow. A larger ligand breaks down only by the one or two routes that a rough search with the learned potential PET-MAD found easiest, and takes H in one order. That choice matters: for one Ru precursor, adding other cycles' carbon fragments cut the growth 7 to 600 times, and the precursor's own deposition thousands of times.", "rates": "Harmonic transition-state theory, on the adsorbates' own modes less a saddle's lowest, with those under 50 cm⁻¹ raised to that, and ideal gases with their full entropy. There's no tunnelling, and equivalent paths count once. Diffusion and a molecule's landing in its adsorbed state are assumed to have no barrier. An atom joins or leaves a solid, with no barrier, as a bare adatom. On a flat face a lone one usually lies well above the solid, so the last ligand may leave more easily at a real step or island. A metal atom can also do so with one of the face's O, as at a kink, and in a further run with one halogen. Either can give etching, which may or may not be real. Where DFT's layers of a compound film's own elements, or of Al or Zn, gather into islands, atoms also pass straight between those and the solids, which can speed etching as well as growth, though a step's values are a lone adatom's. Other atoms first have to leave theirs.", "simulation": "Our own mean-field rate equations, with 15 sites a nm² and nothing fitted to measurements, ran from the clean face for up to 100 cycles. Residues can go on building up for thousands, so even a growth that isn't marked as still changing may later fall, or stop. By-products never return, one with a metal, Si or B but no C or H leaves no faster than its vapour pressure in that functional allows (where it isn't also a reactant, and the calculated solids and 100 Pa of O2 can make it up; RPBE's is often many powers of ten above the others', and can give false etching), and the face keeps its structure. In a cycle, residues stay on top and block the face, and a solid that their chemical potentials favour is only noted. The precursor was also run by itself, on the steps that all its cycles on this face share, and once more with its metal's carbides, nitrides, oxides and phosphides free to grow and one atomic layer of the film within reach. Any carbon of its own can also become graphite, with no barrier, in a third such run, and in no other. In those three its own O, and its N except on a nitride, are crowded as its other fragments are. No other solid has a surface of its own, so the model can miss the growth of an oxide that ends a real window. The cycles ended sooner only where they repeated exactly, or were very slow to integrate. Any others are marked as still changing if their deposit varied by over 5% plus 0.005 atoms a nm² in the last 30, unless they swing. A swing's mean can depend on the time steps. Bare foreign adatoms that are under 1e-20 a site name no solid, unless the face also holds islands of them, or bare carbon chains.", "crowding": "A fragment's binding weakens as in DFT's layers of it, or of one with the same two or more atoms other than H, and steeply beyond the densest, which a small cell can make too sharp for a large ligand. Any other, and NH3, is raised by the layer's spreading pressure times its van der Waals footprint, and if it's volatile by at most its binding. Any attraction in DFT's layers is left out, unless single atoms gather into islands. A gas with a calculated vapour pressure counts as volatile above 1e-4 Pa, a sharp switch that can itself start or stop the growth. Only this cycle's own layers lend their curves, so another cycle on this face may crowd the same fragment differently. A molecule that may lie on top of the layer takes almost no room, so one that evaporates slowly can pile up past a layer. A metal complex's saddle is raised as its reactants are, and any other by the mean of its two sides. There are no hydrogen bonds between unlike species, so NH3 and H2O are hindered too much. In 5678 of our rev-vdW-DF2 calculations of a fragment or a saddle in a layer of another, made after this rule was chosen, the mean rise was 0.52 eV, and 0.80 eV by this rule, whose mean error was 0.50 eV (77% of the rises' mean size). 40% of those layers were of O, CO, Cl or F, and 75% on pure metals. A full layer can jam, since a step's products need their whole size in it, which can give a false lack of growth. Growth can be very sensitive to those sizes: making one residue 7% smaller cut one cycle's a hundredfold, and giving fragments that differ only in H their own sizes, in place of one, moved some onsets by over 200 K, in several functionals alike. The model also assumes that H crowds only H, that bare metal atoms crowd only each other, that a co-reactant's own O, N, halogen, Si, B, Al or Zn species crowd only each other (but for O beside a halide or oxide precursor), and that all the rest crowd each other. In DFT's layers those groups do crowd each other. The assumption stands in for a real layer's defects and for reactions on top of it, so the groups' amounts can add up to more than a real face holds. One further run has a single group. Where a layer was calculated in two cells, and its lone fragment binds more strongly in the wider one than in the narrower, that gain is left out, as is any smaller repulsion."}, "checks_against_measurements": ["This model missed our pass mark against published processes (70% of each outcome right, and temperatures within 50 K, better than guessing their median and 75% in order). So did an earlier version, whose cases guided its changes. It ran at its own doses, on flat faces, and is fitted to no case, but wasn't built blind to any. Growth counted, self-limited or not, at any temperature that the paper tried, unless one foreign solid stayed favoured. The figures are rev-vdW-DF2's. Its new cases are too few for a pass. Of 6 processes that grew the metal, it grew it in 3, but all of those are just old cases with one more dose. In 6 that grew an oxide or a nitride, it grew no metal, but nothing else either. For 7 precursors, its temperatures of decomposition were a mean 219 K from the published ones (42% of the absolute temperature; +162 K with its sign), or 120 K (23%; +40 K) if their carbon can become graphite, against 85 K for guessing their median. Many of the published ones are only upper bounds, and one is disputed. On the old cases, which are no test of the changes, it grew the metal in 19 of the 24 that did (RPBE in 4, and rev-vdW-DF2 in 2 if every adsorbate crowds every other), and wrongly in 3 of the 11 that didn't. It was off by 78 K (16%; +58 K) in 18 lowest reported temperatures of growth, against 47 K for guessing, and by 267 K (50%; +255 K) in 8 of decomposition, or 126 K (24%; +37 K) with graphite, against 86 K. Temperatures outside 50 to 650 °C count as those ends, and without graphite 9 of the 15 precursors didn't decompose below 650 °C. Most of the processes that grew the metal burn the ligands of Ru, Rh or Ir, and none confirms the model's growth from a chloride, or of a silicide or an aluminide.", "Against the tabulated enthalpies of 26 whole reactions of 12 precursors (halides, carbonyls and RuO₄), for each molecule of precursor, the mean absolute error was 1.57 eV (47% of the mean size) in rev-vdW-DF2, 1.59 (47%) in r²SCAN+rVV10, 1.94 (57%) in optB88-vdW and 1.76 (52%) in RPBE. Every one was too far uphill in every method, so the methods' spread doesn't show this error. VASP repeated three of them in all but RPBE, and was a further 0.05 to 0.36 eV uphill (2% to 13% of the error). In rev-vdW-DF2, 93 differences between them of over 0.3 eV (5.1 on average) were 15% off, and 95% had the right sign. So rev-vdW-DF2 missed our pass mark (0.5 eV and 15%). For 3 that burn two precursors' ligands, the mean absolute error was 5.53 eV (8.9% of the mean size) in rev-vdW-DF2, 4.46 (7.1%) in r²SCAN+rVV10, 5.67 (9.1%) in optB88-vdW and 4.88 (7.8%) in RPBE. So rev-vdW-DF2 missed our pass mark (the same).", "Against 15 barriers of small molecules on Ru, Rh, Ir and NiAl, derived from measurements (three are those of functionals that match molecular beams, one of them RPBE), the mean absolute error was 0.41 eV (46% of the mean size) in rev-vdW-DF2, 0.50 (55%) in r²SCAN+rVV10, 0.35 (39%) in optB88-vdW and 0.16 (18%) in RPBE. On average rev-vdW-DF2 put the 7 from the gas 0.56 eV (77%) too low, the 5 splittings on the surface 0.29 eV (31%) too low and the 3 recombinations 0.28 eV (22%) too high. In rev-vdW-DF2, 29 differences between them of over 0.2 eV (0.87 on average) were 58% off, and 86% had the right sign. So rev-vdW-DF2 missed our pass mark (0.2 eV and 25%, with differences under 50% off and 85% right in sign). RPBE met it. Trends between faces are barely tested. No measured case had a halogen, a precursor or a large ligand, or was on Mo or a silicide.", "Against 9 binding energies of H, O and small molecules on Ru, Rh and Ir, derived from measurements, the mean absolute error was 0.33 eV (29% of the mean size) in rev-vdW-DF2, 0.49 (43%) in r²SCAN+rVV10, 0.33 (29%) in optB88-vdW and 0.29 (25%) in RPBE. In rev-vdW-DF2, all of them were too strong. RPBE's error is mostly that of NH₃ and two alkanes, which it binds too weakly or not at all. In rev-vdW-DF2, 7 differences between them of over 0.2 eV (0.61 on average) were 25% off, and 100% had the right sign. So rev-vdW-DF2 missed our pass mark (0.2 eV and 25%, with differences under 50% off and 85% right in sign). Trends between faces are barely tested. No measured case had a halogen, a precursor or a large ligand, or was on Mo or a compound."], "this_network": {"fragments": 72, "steps": {"with a saddle": 109, "with an estimated top": 2}, "layers": 12}, "how_steps_are_given": "Each functional's list is the reaction energy and the barrier (electronic, in eV), and log10 of the rate constant per second at 200, 300 and 400 °C. All are for the bare face, and count from reactants that lie apart, so crowding changes them. A rate is the constant times each reactant's coverage, and a landing's is for one site at its dose's pressure. The bonds and the prefactor are rev-vdW-DF2's, and the prefactor goes with the electronic barrier at 300 °C. The lists of fastest steps rank only scissions, chosen transfers and desorption, and not additions or most other reverse steps, which may be faster.", "cycle": {"simulation": "rev-vdW-DF2's at 400 °C", "outcome": "no growth of Ru, with solid C favoured", "route": "A closed route for one unit of film, which doesn't run at any useful rate. It's pieced together from the commonest steps in any of that simulation's cycles, with a preference for taking up a co-reactant and for ordinary by-products.", "net": {"reaction": "Ru(dmpd)2(g) + 3/2 (CH3)3CNH2(g) → Ru(s) + 37/4 C2H4(g) + 3/2 HCN(g)", "electronic energy, and free energy at 200, 300 and 400 °C with each gas at 1 bar, in eV": {"rev-vdW-DF2": [8.66, 1.25, -0.12, -1.48], "r²SCAN+rVV10": [9.56, 2.15, 0.78, -0.58], "optB88-vdW": [8.21, 0.81, -0.57, -1.93], "RPBE": [6.01, -1.39, -2.77, -4.13]}, "agreement": "The functionals disagree on the sign at 300 °C, where they differ by up to 3.55 eV, or 335% of its mean size.", "by_other_methods": {"about": "Enthalpy at 298 K, partly from measurement. The gases and the solid's free atoms are in each method, in Gaussians, with rev-vdW-DF2's vibrations. The atoms condense by their elements' measured enthalpies of sublimation (CRC Handbook, 2000), and a compound forms from its elements in rev-vdW-DF2. It has no spin–orbit coupling, whose lowering of a heavy atom would put deposition further downhill. No rate or simulation uses it. Against the tabulated enthalpies of 12 reductions of gaseous halides and oxides by H₂, the mean absolute error was 0.46 eV (20% of the mean size) in ωB97M-V, 0.55 (23%) in ωB97M(2) and 0.35 (15%) in CCSD(T). So ωB97M-V missed our pass mark (0.5 eV and 15%). On the 26 reactions by which the slabs' methods were checked, the mean absolute error was 0.72 eV (21% of the mean size) in ωB97M-V, 0.85 (25%) in ωB97M(2) and 0.32 (9.4%) in CCSD(T). On the 3 that burn ligands, the mean absolute error was 1.68 eV (2.7% of the mean size) in ωB97M-V, 1.68 (2.7%) in ωB97M(2) and 0.32 (2.1%) in CCSD(T) (on the 1 that gave a value). No scored case had Rh or Ir.", "enthalpy_at_25_°C_eV": {"CCSD(T)": 7.47, "ωB97M-V": 7.34, "ωB97M(2)": 8.25}}}, "doses": [{"dose": "Ru(dmpd)2", "sum": "Ru(dmpd)2(g) + 3/2 CH3C(C)C* + 21/2 CHC* → Ru(s) + 37/4 C2H4(g) + 45/4 C2*", "steps": [{"step": "Ru(dmpd)2(g) → Ru(dmpd)2*", "rev-vdW-DF2": [-1.45, 0.0, 3.7, 3.6, 3.6], "r²SCAN+rVV10": [-1.95, 0.0, 3.7, 3.6, 3.6], "optB88-vdW": [-1.42, 0.0, 3.7, 3.6, 3.6], "RPBE": [0.96, 0.96, -10.4, -8.7, -7.5]}, {"step": "Ru(dmpd)2* → Ru(CH3C(CH)CHC(CH2)CH3)(dmpd)* + H*", "rev-vdW-DF2": [-3.03, 0.23, 12.1, 12.3, 12.5], "r²SCAN+rVV10": [-3.22, 0.25, 11.9, 12.1, 12.3], "optB88-vdW": [-2.74, 0.29, 11.5, 11.8, 12.0], "RPBE": [-1.81, 0.35, 10.8, 11.2, 11.6], "bonds_at_the_saddle": "C–H 1.54 Å", "log10_prefactor": 14.3}, {"step": "Ru(CH3C(CH)CHC(CH2)CH3)(dmpd)* → Ru(dmpd)* + CH3C(CH)CHC(CH2)CH3*", "rev-vdW-DF2": [-0.43, 0.51, 8.1, 9.1, 9.9], "r²SCAN+rVV10": [-0.57, 0.46, 8.6, 9.5, 10.2], "optB88-vdW": [-0.37, 0.45, 8.7, 9.7, 10.3], "RPBE": [-0.68, 0.3, 10.3, 11.0, 11.4], "bonds_at_the_saddle": "Ru–C 2.62 Å", "log10_prefactor": 13.6}, {"step": "Ru(dmpd)* → Ru(CH3C(CH)CHC(CH2)CH3)* + H*", "rev-vdW-DF2": [-0.36, 0.4, 10.2, 10.7, 11.1], "r²SCAN+rVV10": [-0.34, 0.42, 10.0, 10.6, 11.0], "optB88-vdW": [-0.3, 0.48, 9.3, 10.0, 10.5], "RPBE": [-0.18, 0.68, 7.2, 8.3, 9.0], "bonds_at_the_saddle": "C–H 1.57 Å", "log10_prefactor": 14.2}, {"step": "Ru(CH3C(CH)CHC(CH2)CH3)* → Ru* + CH3C(CH)CHC(CH2)CH3*", "rev-vdW-DF2": [-0.43, 0.49, 7.2, 8.1, 8.7], "r²SCAN+rVV10": [-0.49, 0.53, 6.8, 7.7, 8.4], "optB88-vdW": [-0.3, 0.52, 6.9, 7.8, 8.5], "RPBE": [-0.19, 0.71, 4.9, 6.1, 7.1], "bonds_at_the_saddle": "Ru–C 3.18 Å", "log10_prefactor": 12.4}, {"step": "CH3C(CH)CHC(CH2)CH3* → CH3C(C)CHC(CH2)CH3* + H*", "times": "2", "rev-vdW-DF2": [-0.42, 0.18, 12.1, 12.3, 12.5], "r²SCAN+rVV10": [-0.47, 0.18, 12.1, 12.4, 12.5], "optB88-vdW": [-0.4, 0.21, 11.8, 12.1, 12.3], "RPBE": [-0.41, 0.2, 11.9, 12.2, 12.4], "bonds_at_the_saddle": "C–H 1.56 Å", "log10_prefactor": 13.9}, {"step": "CH3C(C)CHC(CH2)CH3* → CH3C(C)CHC(CH)CH3* + H*", "times": "2", "rev-vdW-DF2": [-0.51, 0.31, 10.9, 11.3, 11.6], "r²SCAN+rVV10": [-0.6, 0.26, 11.5, 11.8, 12.0], "optB88-vdW": [-0.42, 0.4, 10.0, 10.6, 11.0], "RPBE": [-0.48, 0.34, 10.6, 11.1, 11.4], "bonds_at_the_saddle": "C–H 1.48 Å", "log10_prefactor": 14.0}, {"step": "CH3C(C)CHC(CH)CH3* → CH3C(C)CHC(C)CH3* + H*", "times": "2", "rev-vdW-DF2": [-0.4, 0.16, 12.3, 12.5, 12.6], "r²SCAN+rVV10": [-0.44, 0.16, 12.4, 12.6, 12.7], "optB88-vdW": [-0.39, 0.19, 12.1, 12.3, 12.5], "RPBE": [-0.4, 0.17, 12.2, 12.4, 12.6], "bonds_at_the_saddle": "C–H 1.56 Å", "log10_prefactor": 13.9}, {"step": "CH3C(C)CHC(C)CH3* → CH3C(C)CH* + CH3CC*", "times": "2", "rev-vdW-DF2": [0.49, 1.47, -1.6, 1.1, 2.9], "r²SCAN+rVV10": [0.43, 1.51, -2.0, 0.7, 2.6], "optB88-vdW": [0.57, 1.55, -2.4, 0.4, 2.4], "RPBE": [0.4, 1.47, -1.5, 1.1, 2.9], "bonds_at_the_saddle": "C–C 2.09 Å", "log10_prefactor": 14.0}, {"step": "CH3C(C)CH* → CH3C(C)C* + H*", "times": "2", "rev-vdW-DF2": [0.07, 0.63, 7.6, 8.6, 9.3], "r²SCAN+rVV10": [0.05, 0.65, 7.5, 8.5, 9.2], "optB88-vdW": [0.16, 0.71, 6.8, 7.9, 8.7], "RPBE": [0.14, 0.7, 6.9, 8.0, 8.7], "bonds_at_the_saddle": "C–H 1.66 Å", "log10_prefactor": 14.2}, {"step": "CH3C(C)C* → CH3CC* + C*", "times": "7/2", "rev-vdW-DF2": [-0.26, 0.82, 5.0, 6.5, 7.6], "r²SCAN+rVV10": [-0.4, 0.82, 5.1, 6.6, 7.6], "optB88-vdW": [-0.23, 0.82, 5.0, 6.5, 7.6], "RPBE": [-0.21, 0.84, 4.9, 6.4, 7.5], "bonds_at_the_saddle": "C–C 2.05 Å", "log10_prefactor": 13.8}, {"step": "CH3CC* → CH3C* + C*", "times": "11/2", "rev-vdW-DF2": [-0.33, 0.95, 3.1, 4.8, 6.0], "r²SCAN+rVV10": [-0.43, 0.98, 2.9, 4.6, 5.9], "optB88-vdW": [-0.35, 0.95, 3.2, 4.9, 6.1], "RPBE": [-0.28, 0.96, 3.0, 4.7, 5.9], "bonds_at_the_saddle": "C–C 2.07 Å", "log10_prefactor": 13.2}, {"step": "CH3C* → CH2C* + H*", "times": "11/2", "rev-vdW-DF2": [-0.1, 0.47, 8.3, 8.9, 9.4], "r²SCAN+rVV10": [-0.18, 0.42, 8.8, 9.3, 9.8], "optB88-vdW": [-0.01, 0.56, 7.3, 8.1, 8.7], "RPBE": [0.08, 0.64, 6.5, 7.5, 8.2], "bonds_at_the_saddle": "C–H 1.61 Å", "log10_prefactor": 13.1}, {"step": "CHC* → C2* + H*", "times": "27/4", "rev-vdW-DF2": [0.48, 1.31, 0.7, 2.9, 4.5], "r²SCAN+rVV10": [0.42, 1.31, 0.7, 2.9, 4.5], "optB88-vdW": [0.52, 1.35, 0.3, 2.6, 4.2], "RPBE": [0.55, 1.37, 0.0, 2.4, 4.0], "bonds_at_the_saddle": "C–H 1.60 Å", "log10_prefactor": 14.4}, {"step": "CHC* + H* → CH2C*", "times": "15/4", "rev-vdW-DF2": [0.1, 0.9, 3.8, 5.4, 6.6], "r²SCAN+rVV10": [0.18, 0.94, 3.3, 5.1, 6.3], "optB88-vdW": [-0.03, 0.91, 3.7, 5.4, 6.6], "RPBE": [-0.05, 0.89, 3.9, 5.6, 6.8], "bonds_at_the_saddle": "C–H 1.48 Å", "log10_prefactor": 13.4}, {"step": "CH2C* + H* → CH2CH*", "times": "37/4", "rev-vdW-DF2": [0.52, 0.62, 6.5, 7.7, 8.5], "r²SCAN+rVV10": [0.57, 0.66, 6.1, 7.3, 8.2], "optB88-vdW": [0.5, 0.62, 6.5, 7.7, 8.5], "RPBE": [0.49, 0.6, 6.7, 7.8, 8.6], "bonds_at_the_saddle": "C–H 1.52 Å", "log10_prefactor": 13.1}, {"step": "CH2CH* + H* → C2H4*", "times": "37/4", "rev-vdW-DF2": [0.31, 6.7, 7.9, 8.7], "r²SCAN+rVV10": [0.35, 0.62, 6.4, 7.6, 8.4], "optB88-vdW": [0.27, 6.7, 7.9, 8.7], "RPBE": [0.28, 0.58, 6.8, 8.0, 8.7], "bonds_at_the_saddle": "C–H 1.57 Å", "log10_prefactor": 13.1}, {"step": "C2H4* → C2H4(g)", "times": "37/4", "rev-vdW-DF2": [1.45, 1.45, 1.4, 4.1, 6.0], "r²SCAN+rVV10": [1.72, 1.72, -1.5, 1.7, 3.9], "optB88-vdW": [1.28, 1.28, 3.3, 5.6, 7.3], "RPBE": [0.53, 0.53, 11.2, 12.2, 12.9], "log10_prefactor": 16.9}, {"step": "2 C* → C2*", "times": "9/2", "rev-vdW-DF2": [0.74, 1.89, -6.7, -3.2, -0.8], "r²SCAN+rVV10": [0.87, 2.03, -8.3, -4.5, -1.8], "optB88-vdW": [0.73, 1.89, -6.8, -3.3, -0.8], "RPBE": [0.68, 1.84, -6.2, -2.8, -0.4], "bonds_at_the_saddle": "C–C 2.03 Å", "log10_prefactor": 13.4}, {"step": "Ru* → Ru(s)", "reaction_energy_eV": {"rev-vdW-DF2": -1.34, "r²SCAN+rVV10": -1.37, "optB88-vdW": -1.26, "RPBE": -1.24}}]}, {"dose": "(CH3)3CNH2", "sum": "3/2 (CH3)3CNH2(g) + 45/4 C2* → 3/2 CH3C(C)C* + 3/2 HCN(g) + 21/2 CHC*", "steps": [{"step": "(CH3)3CNH2(g) → (CH3)3CNH2*", "times": "3/2", "rev-vdW-DF2": [-1.44, 0.0, 5.0, 4.9, 4.9], "r²SCAN+rVV10": [-1.65, 0.0, 5.0, 4.9, 4.9], "optB88-vdW": [-1.48, 0.0, 5.0, 4.9, 4.9], "RPBE": [-0.3, 0.0, 3.5, 3.1, 2.9]}, {"step": "(CH3)3CNH2* → CH3C(CH2)(CH3)NH2* + H*", "times": "3/2", "rev-vdW-DF2": [-0.31, 0.57, 7.8, 8.6, 9.2], "r²SCAN+rVV10": [-0.42, 0.56, 7.9, 8.7, 9.3], "optB88-vdW": [-0.15, 0.69, 6.5, 7.5, 8.3], "RPBE": [0.06, 0.85, 4.8, 6.2, 7.1], "bonds_at_the_saddle": "C–H 1.55 Å", "log10_prefactor": 13.6}, {"step": "CH3C(CH2)(CH3)NH2* → CH3C(CH)(CH3)NH2* + H*", "times": "3/2", "rev-vdW-DF2": [-0.33, 0.34, 10.5, 11.0, 11.4], "r²SCAN+rVV10": [-0.37, 0.36, 10.3, 10.9, 11.2], "optB88-vdW": [-0.25, 0.38, 10.1, 10.7, 11.1], "RPBE": [-0.23, 0.39, 10.0, 10.6, 11.0], "bonds_at_the_saddle": "C–H 1.64 Å", "log10_prefactor": 14.0}, {"step": "CH3C(CH)(CH3)NH2* → CH3C(C)(CH3)NH2* + H*", "times": "3/2", "rev-vdW-DF2": [-0.56, 0.24, 11.4, 11.7, 11.9], "r²SCAN+rVV10": [-0.64, 0.22, 11.5, 11.8, 12.0], "optB88-vdW": [-0.51, 0.27, 11.0, 11.4, 11.7], "RPBE": [-0.52, 0.29, 10.8, 11.2, 11.5], "bonds_at_the_saddle": "C–H 1.58 Å", "log10_prefactor": 13.7}, {"step": "CH3C(C)(CH3)NH2* → CH3C(C)CH3* + NH2*", "times": "3/2", "rev-vdW-DF2": [-0.39, 0.97, 4.0, 5.7, 6.8], "r²SCAN+rVV10": [-0.44, 1.0, 3.6, 5.4, 6.6], "optB88-vdW": [-0.38, 0.95, 4.1, 5.8, 7.0], "RPBE": [-0.31, 1.05, 3.1, 4.9, 6.2], "bonds_at_the_saddle": "C–N 2.08 Å", "log10_prefactor": 14.2}, {"step": "CH3C(C)CH3* → CH3C(C)CH2* + H*", "times": "3/2", "rev-vdW-DF2": [-0.27, 0.71, 6.5, 7.6, 8.3], "r²SCAN+rVV10": [-0.39, 0.73, 6.3, 7.4, 8.2], "optB88-vdW": [-0.12, 0.83, 5.3, 6.5, 7.5], "RPBE": [-0.04, 0.87, 4.8, 6.2, 7.2], "bonds_at_the_saddle": "C–H 1.57 Å", "log10_prefactor": 13.8}, {"step": "CH3C(C)CH2* → CH3C(C)CH* + H*", "times": "3/2", "rev-vdW-DF2": [-0.24, 0.34, 10.6, 11.1, 11.4], "r²SCAN+rVV10": [-0.27, 0.34, 10.6, 11.0, 11.4], "optB88-vdW": [-0.2, 0.38, 10.1, 10.7, 11.1], "RPBE": [-0.22, 0.36, 10.4, 10.9, 11.2], "bonds_at_the_saddle": "C–H 1.59 Å", "log10_prefactor": 14.0}, {"step": "CH3C(C)CH* → CH3C(C)C* + H*", "times": "3/2", "values": "as above"}, {"step": "NH2* → NH* + H*", "times": "3/2", "rev-vdW-DF2": [-0.68, 0.69, 7.2, 8.2, 9.0], "r²SCAN+rVV10": [-0.77, 0.69, 7.2, 8.2, 9.0], "optB88-vdW": [-0.62, 0.75, 6.6, 7.7, 8.5], "RPBE": [-0.55, 0.79, 6.1, 7.3, 8.2], "bonds_at_the_saddle": "N–H 1.36 Å", "log10_prefactor": 14.3}, {"step": "NH* → H* + N*", "times": "3/2", "rev-vdW-DF2": [-0.18, 1.07, 3.3, 5.1, 6.3], "r²SCAN+rVV10": [-0.25, 1.1, 3.0, 4.8, 6.1], "optB88-vdW": [-0.13, 1.12, 2.9, 4.7, 6.0], "RPBE": [-0.15, 1.09, 3.2, 5.0, 6.2], "bonds_at_the_saddle": "N–H 1.44 Å", "log10_prefactor": 14.5}, {"step": "C2* + H* → CHC*", "times": "45/4", "rev-vdW-DF2": [-0.48, 0.82, 4.7, 6.3, 7.4], "r²SCAN+rVV10": [-0.42, 0.89, 4.1, 5.7, 6.9], "optB88-vdW": [-0.52, 0.83, 4.7, 6.3, 7.3], "RPBE": [-0.55, 0.82, 4.8, 6.3, 7.4], "bonds_at_the_saddle": "C–H 1.60 Å", "log10_prefactor": 13.5}, {"step": "CHC* → CH* + C*", "times": "3/4", "rev-vdW-DF2": [-0.3, 1.04, 2.1, 3.9, 5.3], "r²SCAN+rVV10": [-0.41, 1.07, 1.8, 3.7, 5.1], "optB88-vdW": [-0.32, 1.03, 2.2, 4.0, 5.4], "RPBE": [-0.26, 1.05, 2.0, 3.9, 5.2], "bonds_at_the_saddle": "C–C 2.12 Å", "log10_prefactor": 13.1}, {"step": "C* + H* → CH*", "times": "3/4", "rev-vdW-DF2": [-0.05, 0.79, 4.9, 6.4, 7.5], "r²SCAN+rVV10": [0.04, 0.86, 4.2, 5.8, 7.0], "optB88-vdW": [-0.11, 0.79, 5.0, 6.4, 7.5], "RPBE": [-0.12, 0.78, 5.1, 6.6, 7.6], "bonds_at_the_saddle": "C–H 1.62 Å", "log10_prefactor": 13.4}, {"step": "CH* + N* → HCN*", "times": "3/2", "rev-vdW-DF2": [1.1, 1.74, -5.2, -1.9, 0.4], "r²SCAN+rVV10": [1.22, 1.9, -6.9, -3.3, -0.8], "optB88-vdW": [1.12, 1.76, -5.4, -2.1, 0.2], "RPBE": [1.07, 1.7, -4.8, -1.6, 0.6], "bonds_at_the_saddle": "C–N 1.88 Å", "log10_prefactor": 13.4}, {"step": "HCN* → HCN(g)", "times": "3/2", "rev-vdW-DF2": [2.05, 2.05, -4.6, -0.9, 1.7], "r²SCAN+rVV10": [2.3, 2.3, -7.3, -3.1, -0.2], "optB88-vdW": [1.86, 1.86, -2.7, 0.7, 3.1], "RPBE": [1.21, 1.21, 4.3, 6.4, 8.0], "log10_prefactor": 17.1}]}]}, "competing_reactions": {"fastest_steps_of_each_reactant_and_ligand": {"Ru(dmpd)2*": [{"step": "Ru(dmpd)2* → Ru(CH3C(CH)CHC(CH2)CH3)(dmpd)* + H*", "values": "as above"}, {"step": "Ru(dmpd)2* → Ru(dmpd)* + dmpd*", "note": "Its top isn't a converged saddle, but is held where a learned potential's was.", "rev-vdW-DF2": [-3.02, 0.3, 9.8, 10.3, 10.5], "r²SCAN+rVV10": [-3.33, 0.32, 9.7, 10.1, 10.4], "optB88-vdW": [-2.71, 0.31, 9.7, 10.1, 10.4], "RPBE": [-2.06, 0.36, 9.2, 9.7, 10.1], "log10_prefactor": 12.9}, {"step": "Ru(dmpd)2* + H* → Ru(dmpd)* + Hdmpd*", "note": "Its top isn't a converged saddle, but is held where a learned potential's was.", "rev-vdW-DF2": [-2.46, 6.2, 7.2, 7.9], "r²SCAN+rVV10": [-2.69, 0.62, 5.9, 6.9, 7.7], "optB88-vdW": [-2.31, 0.61, 6.0, 7.1, 7.8], "RPBE": [-1.69, 0.66, 5.4, 6.6, 7.4], "log10_prefactor": 12.4}, {"step": "Ru(dmpd)2* → Ru(dmpd)2(g)", "rev-vdW-DF2": [1.45, 1.45, 1.4, 4.2, 6.2], "r²SCAN+rVV10": [1.95, 1.95, -3.9, -0.2, 2.4], "optB88-vdW": [1.42, 1.42, 1.8, 4.5, 6.4], "RPBE": [-0.96, 0.0, 13.0, 13.1, 13.1], "log10_prefactor": 17.0}], "(CH3)3CNH2*": [{"step": "(CH3)3CNH2* → CH3C(CH2)(CH3)NH2* + H*", "values": "as above"}, {"step": "(CH3)3CNH2* → (CH3)3CNH2(g)", "rev-vdW-DF2": [1.44, 1.44, 2.4, 4.9, 6.7], "r²SCAN+rVV10": [1.65, 1.65, 0.2, 3.1, 5.1], "optB88-vdW": [1.48, 1.48, 1.9, 4.5, 6.3], "RPBE": [0.3, 0.3, 13.0, 13.1, 13.1], "log10_prefactor": 17.6}], "dmpd*": [{"step": "dmpd* → CH3C(CH)CHC(CH2)CH3* + H*", "rev-vdW-DF2": [-0.44, 0.32, 10.8, 11.2, 11.5], "r²SCAN+rVV10": [-0.46, 0.3, 11.1, 11.5, 11.7], "optB88-vdW": [-0.41, 0.39, 10.1, 10.6, 11.0], "RPBE": [-0.43, 0.35, 10.5, 11.0, 11.3], "bonds_at_the_saddle": "C–H 1.56 Å", "log10_prefactor": 14.1}]}, "the_precursor_alone": {"about": "One dose and purge of the precursor on the clean face at 400 °C, in rev-vdW-DF2's simulation.", "gases_given_off_less_taken_up_per_nm2": {"H2(g)": 9.4, "Ru(dmpd)2(g)": -1.1, "C2H2(g)": 0.33}, "left_on_each_nm2": {"C2*": 4.6, "CH3C(C)C*": 0.98, "CHC*": 0.29, "CH*": 0.24}, "one_of_its_routes": "Ru(dmpd)2(g) → Ru(s) + 2 CH3C(C)C* + 8 H2(g) + 3 C2*", "steps": [{"step": "Ru(dmpd)2(g) → Ru(dmpd)2*", "values": "as above"}, {"step": "Ru(dmpd)2* → Ru(CH3C(CH)CHC(CH2)CH3)(dmpd)* + H*", "values": "as above"}, {"step": "Ru(CH3C(CH)CHC(CH2)CH3)(dmpd)* → Ru(dmpd)* + CH3C(CH)CHC(CH2)CH3*", "values": "as above"}, {"step": "Ru(dmpd)* → Ru(CH3C(CH)CHC(CH2)CH3)* + H*", "values": "as above"}, {"step": "Ru(CH3C(CH)CHC(CH2)CH3)* → Ru* + CH3C(CH)CHC(CH2)CH3*", "values": "as above"}, {"step": "CH3C(CH)CHC(CH2)CH3* → CH3C(C)CHC(CH2)CH3* + H*", "times": "2", "values": "as above"}, {"step": "CH3C(C)CHC(CH2)CH3* → CH3C(C)CHC(CH)CH3* + H*", "times": "2", "values": "as above"}, {"step": "CH3C(C)CHC(CH)CH3* → CH3C(C)CHC(C)CH3* + H*", "times": "2", "values": "as above"}, {"step": "CH3C(C)CHC(C)CH3* → CH3C(C)CH* + CH3CC*", "times": "2", "values": "as above"}, {"step": "CH3C(C)CH* → CH3C(C)C* + H*", "times": "2", "values": "as above"}, {"step": "CH3CC* → CH3C* + C*", "times": "2", "values": "as above"}, {"step": "CH3C* → CH2C* + H*", "times": "2", "values": "as above"}, {"step": "CH2C* → CHC* + H*", "times": "2", "rev-vdW-DF2": [-0.1, 0.81, 6.2, 7.5, 8.4], "r²SCAN+rVV10": [-0.18, 0.77, 6.6, 7.8, 8.7], "optB88-vdW": [0.03, 0.94, 4.8, 6.3, 7.4], "RPBE": [0.05, 0.93, 4.9, 6.4, 7.4], "bonds_at_the_saddle": "C–H 1.48 Å", "log10_prefactor": 14.6}, {"step": "Ru* → Ru(s)", "values": "as above"}, {"step": "CHC* → C2* + H*", "times": "3", "values": "as above"}, {"step": "C* + H* → CH*", "values": "as above"}, {"step": "CH* + C* → CHC*", "rev-vdW-DF2": [0.3, 1.35, -1.4, 1.1, 2.9], "r²SCAN+rVV10": [0.41, 1.48, -2.8, 0.0, 1.9], "optB88-vdW": [0.32, 1.36, -1.5, 1.1, 2.8], "RPBE": [0.26, 1.31, -0.9, 1.5, 3.2], "bonds_at_the_saddle": "C–C 2.12 Å", "log10_prefactor": 13.0}, {"step": "2 H* → H2*, with no saddle by assumption", "times": "8", "note": "Many starts of H2* fell apart as they relaxed on the learned potential PET-MAD, so the simulation lets it split and rejoin with no saddle, beside any path that has one. DFT didn't test that.", "reaction_energy_eV": {"rev-vdW-DF2": 0.71, "r²SCAN+rVV10": 0.77, "optB88-vdW": 0.67, "RPBE": 0.66}}, {"step": "H2* → H2(g)", "times": "8", "rev-vdW-DF2": [0.52, 0.52, 9.1, 9.9, 10.5], "r²SCAN+rVV10": [0.69, 0.69, 7.3, 8.5, 9.3], "optB88-vdW": [0.44, 0.44, 9.9, 10.6, 11.1], "RPBE": [0.28, 0.28, 11.6, 12.0, 12.3], "log10_prefactor": 14.5}]}, "by_thermodynamics": {"about": "Each reactant's most favourable overall reaction by itself or with the film, whatever its rate, among the calculated solids and this network's gases, by rev-vdW-DF2's free energy at 300 °C.", "Ru(dmpd)2": {"reaction": "Ru(dmpd)2(g) → Ru(s) + 17/2 C(s) + 11/2 CH4(g)", "electronic energy, and free energy at 200, 300 and 400 °C with each gas at 1 bar, in eV": {"rev-vdW-DF2": [-5.66, -8.75, -9.32, -9.88], "r²SCAN+rVV10": [-5.77, -8.85, -9.43, -9.98], "optB88-vdW": [-5.76, -8.85, -9.42, -9.97], "RPBE": [-5.35, -8.43, -9.01, -9.56]}, "agreement": "The functionals agree on the sign at 300 °C, where they differ by up to 0.42 eV, or 5% of its mean size."}, "(CH3)3CNH2": {"reaction": "(CH3)3CNH2(g) → 5/4 C(s) + 1/2 N2(g) + 11/4 CH4(g)", "electronic energy, and free energy at 200, 300 and 400 °C with each gas at 1 bar, in eV": {"rev-vdW-DF2": [-0.53, -2.19, -2.48, -2.77], "r²SCAN+rVV10": [-0.49, -2.15, -2.44, -2.73], "optB88-vdW": [-0.62, -2.29, -2.58, -2.87], "RPBE": [-0.92, -2.58, -2.88, -3.17]}, "agreement": "The functionals agree on the sign at 300 °C, where they differ by up to 0.44 eV, or 17% of its mean size."}}, "decomposition_in_the_gas": {"method": "Single points in Gaussian bases in our DFT code, on PBE0-D3(BJ) structures, for the single steps that a search with the learned potential OrbMol-v2 found likeliest. Saddles have transition-state theory's rates, and bonds that break without one a ceiling, from rejoining at every collision. The rates are for 10 Pa of the vapour in 100 Pa of N2, and are forward ones alone, so less is lost where the products rejoin. Surfaces, chains and routes of several steps aren't counted, and can be far faster. Against 5 measured rates of silanes' and aluminium alkyls' eliminations at high pressure, the rates were off by a mean factor of 18.1 in ωB97M-V, 19.8 in PBE0-D3(BJ) and 86.0 in r²SCAN-D4. As free-energy barriers, in ωB97M-V, 8 differences between them of over 0.2 eV (0.68 on average) were 29% off, and 100% had the right sign. So ωB97M-V missed our pass mark (tenfold, with differences under 50% off and 85% right in sign). No transition metal's rate was checked, nor the slowing at low pressure. These rates aren't in the simulation.", "Ru(dmpd)2": {"fastest_at_400_°C": "Ru(dmpd)2 → Ru(CH3C(CH2)CHC(CH2)CH2) + Hdmpd", "log10 of a ceiling on the calculated channels' forward rate per second at 200, 300 and 400 °C": {"ωB97M-V": [-21.6, -14.0, -8.7], "PBE0-D3(BJ)": [-21.3, -13.8, -8.5], "r²SCAN-D4": [-21.9, -14.2, -8.9], "ωB97M(2)": [-26.0, -18.2, -12.5], "CCSD(T)": [-24.2, -16.2, -10.5]}}, "(CH3)3CNH2": {"fastest_at_400_°C": "(CH3)3CNH2 → CH3C(CH3)NH2 + CH3", "log10 of a ceiling on the calculated channels' forward rate per second at 200, 300 and 400 °C": {"ωB97M-V": [-17.9, -11.6, -7.0], "PBE0-D3(BJ)": [-16.1, -9.9, -5.6], "r²SCAN-D4": [-13.8, -7.9, -3.9], "ωB97M(2)": [-18.6, -12.3, -7.6], "CCSD(T)": [-18.3, -11.8, -7.1]}}}}, "simulated_growth": {"about": "Simulated every 25 °C. Growth is the metal's atoms a nm² in the last cycle, and counts from 0.15. It's unlimited, as in chemical vapour deposition, if it's over 30 or if a dose of the precursor by itself still deposits over a quarter as much after 200 to 1,900 s of it, on the shared steps, which lack any traps or routes that this cycle's add. That deposit may then still be changing, by tenfold or more. What one reactant deposits otherwise is named at about that share, and etching is a net loss of the metal. Such rates assume an endless supply of gas. Self-limited growth needn't be saturated, since the cycle may clear the residues that stop a reactant by itself. A window is where growth is self-limited, the metal's share of the deposit is within 9 at.% of the film's, the precursor doesn't go on depositing with its residues, and no foreign solid is named. One is named only if it's favoured at the end of every dose (in unlimited growth, of the precursor's), among the elements and the incomplete set of compounds, nearly all binary, that were calculated. The face also has to hold over one atom a nm² of each of its foreign elements, even if only in whole ligands, so a solid may be favoured within a window too. Of several, the one that gains most for each of its atoms is named, though another may be more stable. All four functionals put every checked deposition from a halide, a carbonyl or RuO4 too far uphill, by about half of its enthalpy's mean size, so a lack of growth, or etching, may be false even where they agree.", "doubt": "The precursor's carbon has no sink in the model's main runs, so any that stays shuts the face, and limits the growth by assumption. A lack of deposition by the precursor alone, or a window's upper end, is therefore no sign that it's stable. In the other limit, if its carbon can also become graphite with no barrier, which may be too easy, the precursor alone first goes on depositing at 200 °C in rev-vdW-DF2. Only bare C atoms and chains become graphite, so any other fragments can jam the face, and delay that by over 100 K.", "rev-vdW-DF2": {"outcomes": {"50 to 650 °C": "no growth of Ru, with solid C favoured"}, "°C": [100, 150, 200, 250, 300, 350, 400], "Ru in a cycle": [0, 0, 0, 0, 0, 0, 0], "Ru from the precursor alone, with no sink for its carbon": [0, 0, 0, 0, 0, 0, 0], "Ru from the precursor alone, if its residues can form solids, and its carbon graphite, with no barrier": [0, 0, 1.3, 1.7, 190, 1700, 8800], "C left in broken ligands by its first dose": [18, 18, 17, 17, 17, 16, 14], "at_400_°C_where_the_cycles_give_no_growth": {"left_on_each_nm2": {"C2*": 6.4, "N*": 0.071}, "most_limiting_step": "C2H2* → C2H2(g), in the dose and purge of (CH3)3CNH2. Its barrier on the bare face is 3.22 eV. Made ten times faster both ways, it raises the growth a few cycles later from 3.1e-08 to 6.5e-08, the most of 1 tried that pile up no residue. Over the last 20 of 200 more cycles the mean growth is 0.00054 with that haste, and 1.8e-08 without."}}, "r²SCAN+rVV10": {"outcomes": {"50 to 650 °C": "no growth of Ru, with solid C favoured"}, "°C": [100, 150, 200, 250, 300, 350, 400], "Ru in a cycle": [0, 0, 0, 0, 0, 0, 0], "Ru from the precursor alone, with no sink for its carbon": [0, 0, 0, 0, 0, 0, 0], "Ru from the precursor alone, if its residues can form solids, and its carbon graphite, with no barrier": [0, 0, 0, 1.4, 1.8, 120, 2100], "C left in broken ligands by its first dose": [18, 18, 17, 17, 17, 17, 16], "at_400_°C_where_the_cycles_give_no_growth": {"left_on_each_nm2": {"C2*": 6.5}}}, "optB88-vdW": {"outcomes": {"50 to 650 °C": "no growth of Ru, with solid C favoured"}, "°C": [100, 150, 200, 250, 300, 350, 400], "Ru in a cycle": [0, 0, 0, 0, 0, 0, 0], "Ru from the precursor alone, with no sink for its carbon": [0, 0, 0, 0, 0, 0, 0], "Ru from the precursor alone, if its residues can form solids, and its carbon graphite, with no barrier": [0, 0, 1.1, 6.4, 69, 420, 2000], "C left in broken ligands by its first dose": [18, 18, 17, 17, 17, 15, 13], "at_400_°C_where_the_cycles_give_no_growth": {"left_on_each_nm2": {"C2*": 6.2, "N*": 0.23, "C*": 0.085}, "most_limiting_step": "C2H2* → C2H2(g), in the dose and purge of (CH3)3CNH2. Its barrier on the bare face is 3.00 eV. Made ten times faster both ways, it raises the growth a few cycles later from 3.3e-05 to 0.00028, the most of 21 tried that pile up no residue. Over the last 20 of 200 more cycles the mean growth is 0.025 with that haste, and 3.6e-05 without."}}, "RPBE": {"outcomes": {"50 to 200 °C": "no growth of Ru", "225 to 650 °C": "no growth of Ru, with solid C favoured"}, "°C": [100, 150, 200, 250, 300, 350, 400], "Ru in a cycle": [0, 0, 0, 0, 0, 0, 0], "Ru from the precursor alone, with no sink for its carbon": [0, 0, 0, 0, 0, 0, 0], "Ru from the precursor alone, if its residues can form solids, and its carbon graphite, with no barrier": [0, 0, 0, 0, 0, 0, 0], "C left in broken ligands by its first dose": [0, 0, 0, 0, 0, 0, 0], "at_400_°C_where_the_cycles_give_no_growth": {"left_on_each_nm2": {"C*": 3.0, "N*": 0.73}, "most_limiting_step": "The face is still slowly filling with C, of which the doses remove less than they bring."}}, "rev-vdW-DF2, if every adsorbate crowds every other": {"50 to 650 °C": "no growth of Ru, with solid C favoured"}}, "one_simulated_cycle": {"about": "Cycle 100 of rev-vdW-DF2's simulation at 400 °C, on each nm². Only the largest amounts are given.", "doses": [{"dose": "Ru(dmpd)2", "gases_given_off_less_taken_up": {}, "left_after_its_purge": {"C2*": 6.4, "N*": 0.07}}, {"dose": "(CH3)3CNH2", "gases_given_off_less_taken_up": {}, "left_after_its_purge": {"C2*": 6.4, "N*": 0.071}}]}, "simulated_window_up_to_400_°C": {"rev-vdW-DF2": "none", "r²SCAN+rVV10": "none", "optB88-vdW": "none", "RPBE": "none", "agreement": "No functional has one.", "rev-vdW-DF2, if every adsorbate crowds every other": "none"}}